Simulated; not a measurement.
{"step": "SiH3N(CH3)2* → N(CH3)2* + SiH3*", "covered_by": "PF3*, 2 in the cell, or 1.7 a nm²", "face": "NiSi₂(111)", "about": "Part of a network of reactions for the thermal atomic layer deposition of NiSi2 on itself. The slab was cut from the crystal at rev-vdW-DF2's lattice (a = 5.437 Å), and is 10.9 Å thick, with its lowest 50% of atoms held and Si outermost. In rev-vdW-DF2 it had the lowest surface energy of 18 endings of 9 low-index faces that aren't polar, each in its smallest cell, at chemical potentials midway between those of the film's equilibria with its two neighbouring solids. In rev-vdW-DF2's tests of this slab with Cl, CO and an adatom, a finer k-mesh than the energies' moved an energy of adsorption by up to 0.02 eV (2.5%), a wider cell (where the site was the same) by 0.009 eV (1.1%), and more held layers by 0.01 eV (1.2%), where the percentages are of those energies' mean size.", "method": "Plane-wave PAW DFT in our DFT code. rev-vdW-DF2 made the structures and vibrations, from starts that learned potentials proposed, and r²SCAN+rVV10, optB88-vdW and RPBE are single points on those structures. optB88-vdW is close kin to rev-vdW-DF2, so their agreement shows little. RPBE has no dispersion, so it binds large fragments too weakly, to the slab and to each other. A star marks what is adsorbed. Energies are electronic, with no zero-point energy unless they say so. PET-MAD ran with D3 dispersion. The slab is Ni36Si72, with its lowest 54 atoms held, in a cell of 1.15 nm² by 30 Å, with a dipole correction. Its k-mesh is 2×2 shifted for structures and 3×3 shifted for energies, which are extrapolated from a Gaussian smearing of 0.2 eV. Each energy had a search for lower electronic states. rev-vdW-DF2's also tested for a magnet, and the other methods have spin only where it found one. In a bond or a structure the slab's atoms are marked (s) and the layer's (l), and z is from the slab's highest atom under the layer alone. Atoms count as bonded within 1.22 times the sum of their covalent radii plus 0.1 Å, and hollows of different stacking aren't told apart. Wavenumbers are with the slab held still, so by the reduced mass the stretch of a bond to one of its atoms is too low, by up to about half where that atom is much the lighter. The layer is held still too, so the stretch of a heavy atom's bond to one of its light atoms can be several times too low. The layer's copies are spectators, and whatever the equation names is added to them. Every structure has that same count, which stay whole on the slab but are arranged anew, and its energy is taken against the layer alone, as its own search arranged it, which needn't be the lowest way. What is added can squeeze the spectators into the rest of a small cell, which can cost more than on a wide face at this coverage. Only a metal atom that is added, bare or in a complex, may bond to spectators, and not if one of its ligands is their like. Any other bond to one counts as another species, and so as another step. Whether such a layer would form, or last at a process's temperature, isn't tested here. Each reactant and product is at its lowest found, in a cell of its own with the whole layer. But SiH3N(CH3)2* was sought by landing the free molecule, so a lower form may lie behind a barrier. A path may pass through such a form, and the values still count from the given one.", "the_layer_alone_in_rev-vdW-DF2": {"copies_by_their_bonds": {"P to 1 Si": 2}}, "search": "The learned potential PET-MAD began 18 scans and 40 guesses with the bonds half made, tried tops in 112 further arrangements of the spectators, and refined the lowest.", "known_errors": ["Against 15 barriers of small molecules on Ru, Rh, Ir and NiAl, derived from measurements (three are those of functionals that match molecular beams, one of them RPBE), the mean absolute error was 0.41 eV (46% of the mean size) in rev-vdW-DF2, 0.50 (55%) in r²SCAN+rVV10, 0.35 (39%) in optB88-vdW and 0.16 (18%) in RPBE. On average rev-vdW-DF2 put the 7 from the gas 0.56 eV (77%) too low, the 5 splittings on the surface 0.29 eV (31%) too low and the 3 recombinations 0.28 eV (22%) too high. In rev-vdW-DF2, 29 differences between them of over 0.2 eV (0.87 on average) were 58% off, and 86% had the right sign. So rev-vdW-DF2 missed our pass mark (0.2 eV and 25%, with differences under 50% off and 85% right in sign). RPBE met it. Trends between faces are barely tested. No measured case had a halogen, a precursor or a large ligand, or was on Mo or a silicide.", "That check is of clean faces. Among spectators only two values were checked, water's binding among O on Ru and CO's barrier to burning among O on Rh (with 0.44 of a layer, against the measured 0.5), and the mean absolute error was 0.18 eV (20% of the mean size) in rev-vdW-DF2, 0.33 (37%) in r²SCAN+rVV10, 0.18 (21%) in optB88-vdW and 0.27 (30%) in RPBE. These are too few for a pass.", "A lower arrangement may exist. A fragment that is no step's reactant has seldom had such a start.", "Of 161 random states and tops on covered faces, a search twice as long from another seed found one lower by over 0.1 eV for 29 (18%), by 1.12 eV at most, and only a higher one for 25. It found one for 1 of the 2 that had none.", "In 14 random cases with no spin in the narrower cells, VASP's r²SCAN+rVV10 gave the saddles' heights over their two ends within 0.008 eV of this program's on average (1.0% of their mean size), and 0.04 eV at worst."], "outcome": "Its barrier is unknown, which doesn't show that the step is slow. At the top that was found, a spectator had reacted or been pushed off, or an atom of the slab had left its site. That may mean that the layer leaves it no room or reacts with it, or only that the search failed.", "doubts": ["Some of these results are doubtful; see the notes after them."], "notes_on_the_results": {"doubts": ["In rev-vdW-DF2 1 of 5 starts of SiH3N(CH3)2* didn't stay as they were. The lowest of those bonded to a spectator, or changed or pushed off one, 0.11 eV below the given state, which may be short-lived.", "In rev-vdW-DF2 2 of 4 starts of SiH3* didn't stay as they were. The lowest of those bonded to a spectator, or changed or pushed off one, 0.38 eV below the given state, which may be short-lived."]}, "run_times": ["a search for a fragment's layers with the learned potential PET-MAD (144 atoms): 3,262 s on 16 vCPUs (AMD EPYC).", "anneals by molecular dynamics, and relaxations with a learned potential, and not DFT (116 atoms): 118 s on one shared H100.", "relaxations with a learned potential, and not DFT (116 atoms): 2 s on one shared H100.", "rev-vdW-DF2 relaxation of a slab in our DFT code, 4 runs (116 atoms): 98 to 170 s each on 16 vCPUs (AMD EPYC).", "rev-vdW-DF2 single point on a slab in our DFT code, with a search for lower electronic states, 3 runs (116 to 129 atoms): 38 to 512 s each on 16 vCPUs (AMD EPYC, Intel Xeon).", "a search for a fragment's poses with the learned potential PET-MAD (121 atoms): 1,033 s on 16 vCPUs (AMD EPYC).", "a search for a step's saddles with the learned potential PET-MAD, 2 runs (121 to 129 atoms): 2,678 to 4,249 s each on 16 vCPUs (AMD EPYC).", "a search for a fragment's poses among spectators with the learned potential PET-MAD (129 atoms): 774 s on 16 vCPUs (Intel Xeon).", "rev-vdW-DF2 search for a saddle and its ends in our DFT code, with the learned potential PET-MAD choosing the steps (129 atoms): 2,836 s on 16 vCPUs (Intel Xeon).", "r²SCAN+rVV10 single point on a slab in our DFT code, with a search for lower electronic states, 2 runs (116 to 129 atoms): 237 to 487 s each on 16 vCPUs (AMD EPYC, Intel Xeon).", "optB88-vdW single point on a slab in our DFT code, with a search for lower electronic states, 2 runs (116 to 129 atoms): 80 to 96 s each on 16 vCPUs (AMD EPYC, Intel Xeon).", "RPBE single point on a slab in our DFT code, with a search for lower electronic states, 2 runs (116 to 129 atoms): 62 to 110 s each on 16 vCPUs (AMD EPYC, Intel Xeon).", "rev-vdW-DF2 force constants of an adsorbate by finite differences in our DFT code, 3 runs (129 atoms): 585 to 848 s each on 16 vCPUs (Intel Xeon)."]}